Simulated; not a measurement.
{"molecule": "SiMe(NH2)2", "what": "The cross section and rate for the ionisation of diamido(methyl)silicon by electrons, with its polarisability, in the gas", "formula": "CH7N2Si", "ligands": {"Me": "methyl", "NH2": "amido"}, "about": "Each species is calculated as one molecule in vacuum, in its lowest form found. Molecules are chosen to fill series, and some have never been made.", "series": ["The ions of MMe(NH2)2, in the gas", "The ions of Si(NH2)2X, in the gas", "The ions of SiMeX2, in the gas", "The ions of SiMeₙ(NH2)2, in the gas", "The ions of SiMe₃₋ₙ(NH2)ₙ, in the gas", "The ions of SiMe(NH2)ₙ, in the gas"], "method": {"structure": "The lowest form found of the neutral, a doublet, from starts that the learned potential OrbMol-v2 proposed. It was relaxed in ωB97X-D3(BJ), in PySCF.", "cross_section": "The binary-encounter-Bethe (BEB) model of Kim and Rudd (Phys. Rev. A 50, 3954), a formula with no fitted constant, on the binding and kinetic energies of Hartree–Fock orbitals from PySCF 2.15.1. Those are in def2-TZVP. The level with the largest share (97%) of the orbital that ωB97X-D3(BJ)'s ion lacks is moved to ωB97M-V's vertical ionisation energy, as is any that lies above that, and the others keep Hartree–Fock's energies, which are often too deep. The rates depend strongly on those levels, so they're rougher than the peak. It's the total over all the ions that a collision gives, but leaves out excitation followed by autoionisation. Orbitals of like energies are listed together. Atoms beyond Ne have that basis uncontracted, and SBKJC core potentials, after Huo and Kim (Chem. Phys. Lett. 319, 576). Ionisation from those cores is left out.", "on_G₀W₀'s_levels": "The same sum, on ωB97X-D3(BJ)'s orbitals in that basis, with their binding energies from PySCF's G₀W₀ (density-fitted, by analytic continuation), and with no level moved. Each estimates a band of the photoelectron spectrum, without spin–orbit coupling, though beyond about 20 eV a real band often breaks up into satellites. Levels that DFT puts deeper than 40 eV only keep DFT's energies, and are marked so. A level's make-up is Löwdin's, in the free atoms' orbitals. Each spin has levels of its own, which only roughly stand for the ion's multiplets.", "dipole_and_polarisability": "ωB97M-V without its VV10 term, in PySCF, with all electrons in x2c-TZVPPall and diffuse functions. The polarisability is the electronic part alone, from the dipole in small static fields."}, "checks_against_measurements": ["On 13 measured peak cross sections of main-group molecules (etchants, CO2 and halides of Si, Ga, Ge and Sn), BEB on Hartree–Fock's levels is off by a mean of 1.54 Å² (20.6%), and it misses the limits that were set beforehand (20% in values, 50% in their differences, and 85% of those with the right sign). Its mean signed error is -9.8%, and its largest is 3.71 Å². Its differences between related molecules are 38% off, and 10 of the 11 that are clearly not zero have the right sign. On those 13, BEB on G₀W₀'s levels is off by 22.7%, and misses the limits too. On 7 more (alcohols, oxides of nitrogen and C2H2), which are too few to judge, the two are off by 12.5% and 20.6%, or 16.1% and 19.5% with a rough value for SiMe4.", "The rates, and the cross sections away from the peak, aren't checked.", "On 240 measured photoelectron bands up to 20 eV, of 50 small closed-shell molecules with no metal (matched in order), G₀W₀ is off by a mean of 0.24 eV (1.6%) and at most 1.0 eV, which passes the limit of 3% that was set beforehand. On 58 measured first bands of closed shells, many with heavy atoms, G₀W₀ is off by a mean of 0.15 eV (1.3%) and at most 0.5 eV, which passes the limit of 3% that was set beforehand. Radicals' aren't checked.", "On 16 measured polarisabilities (of hydrides, halides, three metallocenes and OsO4), ωB97M-V is off by a mean of 0.31 Å³ (3.6%), which passes the limit of 6% that was set beforehand, as do its trends. It had no case like this one, so this counts as unchecked."], "vertical_ionisation_energy_eV": {"ωB97M-V": 6.68, "PBE0-D3(BJ)": 6.83, "r²SCAN-D4": 6.81, "B2GP-PLYP-D3(BJ)": 6.77, "CCSD(T)": 6.8}, "Hartree–Fock_orbitals_[binding_eV,kinetic_eV,electrons]": [[7.8, 25.1, 1, "moved to the ionisation energy"], [10.6, 39.6, 1], [11.1, 38.9, 2], [12.1, 35.3, 1], [12.5, 29.1, 1], [13.1, 30.2, 1], [14.5, 30.4, 2], [14.9, 25.2, 2], [15.5, 34.8, 2], [17.5, 34.2, 3], [17.8, 33.7, 1], [18.3, 30.0, 1], [18.8, 27.9, 1], [25.3, 32.1, 2], [30.2, 50.1, 2], [30.9, 46.3, 2], [304.6, 435.9, 2], [422.4, 601.8, 4]], "BEB_cross_section_Å²": {"8 eV": 0.271, "10 eV": 0.66, "12 eV": 1.12, "15 eV": 2.22, "20 eV": 4.61, "30 eV": 8.12, "50 eV": 11.0, "70 eV": 11.5, "100 eV": 11.1, "200 eV": 8.69, "500 eV": 5.05, "1000 eV": 3.05}, "its_peak": {"eV": 72, "Å²": 11.5}, "BEB_rate_coefficient_for_Maxwellian_electrons_m³_per_s": {"kT = 2 eV": {"value": 8e-16, "with_the_methods'_highest_and_lowest_ionisation_energies": [7.3e-16, 8e-16]}, "kT = 3 eV": {"value": 4e-15, "with_the_methods'_highest_and_lowest_ionisation_energies": [3.8e-15, 4e-15]}, "kT = 5 eV": {"value": 1.9e-14, "with_the_methods'_highest_and_lowest_ionisation_energies": [1.9e-14, 1.9e-14]}, "kT = 10 eV": {"value": 8.6e-14, "with_the_methods'_highest_and_lowest_ionisation_energies": [8.5e-14, 8.6e-14]}}, "on_G₀W₀'s_levels": {"G₀W₀_levels_[binding_eV,kinetic_eV,electrons,make-up]": [[7.1, 26.0, 1, "42% Si 3p, 23% N 2p"], [9.7, 41.0, 1, "90% N 2p"], [10.0, 41.4, 1, "90% N 2p"], [10.4, 37.3, 1, "81% N 2p"], [11.0, 35.7, 1, "72% N 2p"], [11.8, 30.0, 1, "50% C 2p"], [12.2, 30.8, 1, "48% C 2p, 20% N 2p"], [13.7, 33.2, 2, "37% C 2p, 29% N 2p"], [14.1, 25.7, 2, "56% C 2p, 36% H 1s"], [14.5, 33.6, 2, "46% N 2p, 22% C 2p"], [16.6, 34.8, 3, "63% N 2p, 30% H 1s"], [16.8, 34.3, 1, "63% N 2p, 30% H 1s"], [17.1, 29.0, 2, "58% N 2p"], [22.3, 32.8, 2, "50% C 2s, 36% H 1s"], [26.3, 51.0, 2, "62% N 2s, 27% H 1s"], [26.9, 46.6, 2, "59% N 2s, 26% H 1s"], [278.7, 435.5, 2, "99% C 1s", "DFT's"], [391.3, 601.4, 4, "100% N 1s", "DFT's"]], "BEB_cross_section_Å²": {"8 eV": 0.161, "10 eV": 0.521, "12 eV": 1.2, "15 eV": 2.59, "20 eV": 5.34, "30 eV": 9.19, "50 eV": 12.2, "70 eV": 12.7, "100 eV": 12.1, "200 eV": 9.46, "500 eV": 5.47, "1000 eV": 3.29}, "its_peak": {"eV": 70, "Å²": 12.7}, "BEB_rate_coefficient_for_Maxwellian_electrons_m³_per_s": {"kT = 2 eV": 7.3e-16, "kT = 3 eV": 4.1e-15, "kT = 5 eV": 2.1e-14, "kT = 10 eV": 9.7e-14}, "agreement": "Its first level, at 7.07 eV, is 6% above ωB97M-V's vertical ionisation energy. Its peak is 10% above that on Hartree–Fock's levels, and its rate at kT = 3 eV is 3% above theirs."}, "in_ωB97M-V": {"dipole_moment_D": 0.9, "mean_polarisability_Å³": 9.93}, "atoms_in_ωB97X-D3(BJ)_Å": "Si 0.000 0.000 0.000; C 1.434 -0.977 0.730; H 2.063 -0.311 1.330; H 1.077 -1.793 1.364; H 2.047 -1.409 -0.063; N -0.811 0.719 1.351; H -0.861 0.214 2.223; H -1.651 1.257 1.201; N 0.477 1.315 -1.007; H 0.500 1.254 -2.010; H 0.480 2.264 -0.669", "run_times": ["ωB97X-D3(BJ) relaxations of a neutral species, with its vibrations, and its single points in four functionals and with spin–orbit coupling, and its ions at that structure, its Hartree–Fock orbitals and its dipole in small fields, in PySCF (11 atoms): 627 s on 4 vCPUs (AMD EPYC).", "ωB97X-D3(BJ) single points of a neutral and its cation, with the neutral's Hartree–Fock orbitals and G0W0 levels, in PySCF (11 atoms): 76 s on 4 vCPUs (AMD EPYC)."]}